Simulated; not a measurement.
{"formula": "KCdSn", "space_group": "Imm2", "property": "relaxed structure and formation energy", "method": {"name": "r²SCAN", "program": "dft", "known_error": "On alloys and other crystals with few anions or none in our tests, it missed measured formation enthalpies by 0.05 eV per atom and volumes by 1.5% on average. Its competing phases and elements may have used any of our builds. Put on one zero, their energies agreed within 0.13 meV per atom in nine of ten, but about one magnetic run in fifty ended in another state."}, "notes": ["A learned potential took the relaxation's first steps, and DFT finished it. No distortion of lower symmetry was looked for, except any that an order of spins or orbitals brings, so the crystal may be unstable against one.", "The values with spin–orbit coupling rest on a further run, with no atom moved. All the others leave it out.", "The hull is built from a list of measured and predicted phases of these elements, in the same method. Most of those were relaxed by a learned potential and then loosely by DFT, which in a few left the potential's cell as it was.", "The states at the Fermi level are averaged over about 0.1 eV.", "A label such as K1 counts that element's sites, in the structure's order.", "The formation energy is relative to bcc K, hcp Cd and grey Sn.", "Our list of phases has no other structure of this formula, so none was compared.", "r²SCAN puts grey tin, the reference for Sn, about 0.1 eV per atom too far below white tin, the metal (against the real difference in Mehl et al., arXiv:2010.07168). So a metal's formation energy can be about 0.1 eV too high for each Sn atom, as our fit to measured intermetallics also finds, with a wide scatter. That changes its energy above the hull only where elemental Sn is a competing phase."], "values": {"formation_energy_eV_per_atom": -0.258, "energy_above_hull_meV_per_atom": 8, "cohesive_energy_eV_per_atom": 1.98, "band_gap_eV": 0.0, "states_at_fermi_level_per_eV_per_atom": 0.21, "unenhanced_sommerfeld_coefficient_mJ_per_K2_per_mol_of_atoms": 0.5, "density_g_per_cm3": 4.84, "volume_Å3_per_atom": 30.87, "magnetic_order": "none", "formation_energy_with_spin_orbit_eV_per_atom": -0.259, "band_gap_with_spin_orbit_eV": 0.0, "states_at_fermi_level_with_spin_orbit_per_eV_per_atom": 0.21, "dimensions_of_bonding": 3, "is_polar": true, "nearest_neighbours_Å": {"Cd–Sn": 2.97, "K–Cd": 3.5, "K–Sn": 3.53}, "neighbours": {"K1": "6 Sn (4 at 3.53 and 2 at 3.61 Å), 6 Cd (4 at 3.65 and 2 at 3.79 Å) and 4 K (2 at 4.23 and 2 at 4.36 Å)", "K2": "6 Cd (2 at 3.50 and 4 at 3.59 Å), 6 Sn (2 at 3.63 and 4 at 3.82 Å) and 4 K (2 at 4.23 and 2 at 4.36 Å)", "Cd": "3 Sn (2 at 2.97 and 1 at 3.01 Å), 1 Cd at 3.47 Å and 6 K at 3.50 to 3.79 Å", "Sn": "3 Cd (2 at 2.97 and 1 at 3.01 Å), 1 Sn at 3.04 Å and 6 K at 3.53 to 3.82 Å"}, "lowest_mixture_of_other_formulas": [{"formula": "KSn", "space_group": "I4_1/acd", "share_of_atoms": 0.578, "formation_energy_eV_per_atom": -0.374, "structure_is_from": "the Materials Project"}, {"formula": "KCd13", "space_group": "Fm-3c", "share_of_atoms": 0.311, "formation_energy_eV_per_atom": -0.087, "structure_is_from": "the Materials Project"}, {"formula": "KCd2Sn2", "space_group": "I4/mmm", "share_of_atoms": 0.111, "formation_energy_eV_per_atom": -0.203, "structure_is_from": "OQMD"}], "energy_above_that_mixture_meV_per_atom": 8}, "structure": {"cell": {"a": 5.122, "b": 8.3, "c": 8.714}, "sites": [["K", "2a", 0, 0, 0], ["K", "2b", 0, 0.5, 0.0956], ["Cd", "4d", 0, 0.2093, 0.3869], ["Sn", "4d", 0, 0.3171, 0.7169]], "relaxed_in": "r²SCAN", "before_relaxation": {"source": "a calculated one from the Open Quantum Materials Database", "space_group": "Imm2", "cell": {"a": 5.196, "b": 7.9, "c": 8.947}, "sites": [["K", "2a", 0, 0, 0], ["K", "2b", 0, 0.5, 0.0735], ["Cd", "4d", 0, 0.2158, 0.3744], ["Sn", "4d", 0, 0.3043, 0.7046]]}}, "notes_on_the_results": {"notes": ["The relaxed crystal is itself among the listed phases, one from OQMD.", "No lower state came from starting with parallel spins.", "Its electrons could fill whole bands, but these overlap the next by at least 1.07 eV."]}, "run_times": {"relaxation_and_ground_state": ["The learned potential PET-MAD, first guess at the structure, which DFT may not use (6 atoms): 10 s on 4 vCPUs (AMD EPYC).", "r²SCAN single point, 5 runs (6 atoms): from 13 s (180 k-points, light settings) to 30 s (500 k-points) on 4 vCPUs (Intel Xeon), summing to 1.8 min.", "r²SCAN relaxation (6 atoms, 256 k-points, 5 steps): 15 s on 16 vCPUs (Intel Xeon).", "r²SCAN single point with band energies (6 atoms, 256 k-points, bands at 228 k-points): 21 s on 16 vCPUs (Intel Xeon).", "r²SCAN single point with density of states (6 atoms, 144 k-points, 1,152-point k-mesh for the density of states): 32 s on 4 vCPUs (Intel Xeon).", "r²SCAN+SOC single point with density of states (6 atoms, 144 k-points, 1,152-point k-mesh for the density of states): 25 s on 16 vCPUs (Intel Xeon).", "Together these used 26 vCPU-minutes."]}}